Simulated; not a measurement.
{"formula": "MgSe2O5", "space_group": "Pbcn", "property": "point defect", "of": {"defect": "F on O's site", "site": ["O", "8d", 0.1912, 0.2086, 0.1572]}, "method": {"name": "HSE06 supercell at one k-point, with the atoms held where r²SCAN left them after a search in PBEsol, and corrected for its size", "program": "VASP 6.6.1, with our DFT code for the band gap and the permittivities, and pydefect 0.10.1 for the correction", "known_error": "Twenty donors' levels were 0.13 eV from measured ones on average, but the eight deeper than 0.1 eV were 0.3 off and the worst 1.2."}, "notes": ["Charges from +1 to −1 were calculated, in a supercell of 128 atoms whose images lie 12.4 Å apart. There, at one mean-value k-point, away from Γ, VASP relaxed twelve defect structures with PBEsol, and then, with r²SCAN, the best at each charge that the defect held. A relaxation stops, often at its first step in the second functional, once it is predicted to gain under 4 meV more in the first or 8 meV in the second, and that gain is counted. One that runs out of steps may have up to 50 meV left. The size correction (after Kumagai and Oba) uses a static permittivity of 6.8 to 11.4 by axis. Of three sites it is on the one that is lowest at a charge of +1, by 0.01 and 0.14 eV in PBEsol. Its other charges were started only there, and on another site its levels may differ.", "Only the nearest neighbours are listed, so longer bonds may be left out.", "The remaining notes are on the crystal's structure and ground state.", "The gap in r²SCAN is typically 20 to 30% too narrow, by our tests."], "caution": "Some of these results are doubtful; see the notes after them.", "values": {"host_band_gap_eV": 4.4, "stable_charges": [1, 0, -1], "transition_levels": [{"charges": "+1/0", "above_valence_band_eV": 2.21, "below_conduction_band_eV": 2.18}, {"charges": "0/-1", "above_valence_band_eV": 2.73, "below_conduction_band_eV": 1.67}]}, "structure": {"cell": {"a": 6.825, "b": 10.39, "c": 6.044}, "sites": [["Mg", "4c", 0, 0.0601, 0.25], ["Se", "8d", 0.1329, 0.3456, 0.0304], ["O", "4c", 0, 0.4315, 0.25], ["O", "8d", 0.1576, 0.0679, 0.5477], ["O", "8d", 0.1912, 0.2086, 0.1572]], "relaxed_in": "r²SCAN", "starting_structure": "a calculated one from the Materials Project"}, "ground_state": {"method": "r²SCAN", "program": "our DFT code", "energy_above_hull_meV_per_atom": 0, "magnetic_order": "none"}, "notes_on_the_results": {"notes": ["VASP then ran HSE06 on three of the defect's structures and on the perfect cell, with the atoms held. Those are the states that were stable in r²SCAN or might become so, and the hybrid hasn't tested any other charge. The valence-band top is the perfect cell's highest level, moved by r²SCAN's step from its k-point to the true top, and the gap of 4.4 eV is HSE06's by our DFT code.", "As the Fermi level rises through the gap, the defect's charge goes from +1 to 0, then −1. (+1/0) lies 2.21 eV above the valence-band top and 2.18 eV below the conduction-band bottom. (0/−1) lies 2.73 eV above the valence-band top and 1.67 eV below the conduction-band bottom.", "Counting from the valence-band top, the study from r²SCAN's energies, in the same gap, has (+1/0) at 2.15 eV; (0/−1) at 2.69 eV.", "At a charge of +1, it has 1 Se at 1.90 Å and 1 Mg at 2.16 Å, where O had 1 Se at 1.67 Å and 1 Mg at 2.10 Å. At a charge of 0, with one unpaired electron and 61% of the atoms' spin on one Se, it has 1 Mg at 1.96 Å and 1 Se at 2.32 Å, where O had 1 Se at 1.67 Å and 1 Mg at 2.10 Å (of which 1 Se is now 2.42 Å away), and lies 0.4 Å off the site. At a charge of −1, it has 1 Mg at 1.96 Å and 1 Se at 2.13 Å, where O had 1 Se at 1.67 Å and 1 Mg at 2.10 Å (of which 1 Se is now 2.79 Å away), and lies 0.6 Å off the site.", "HSE06 often makes so wide a gap too narrow, by a few tenths of an eV or, in the widest, by over 2 eV, so levels may lie further from one edge or both than is given, and one just inside the true gap may be missed."]}, "run_times": {"this_property": ["Our DFT code, r²SCAN single point (32 atoms, 24 k-points): 16 s on 4 vCPUs (AMD EPYC).", "Our DFT code, HSE06 single point with band energies (32 atoms, 18 k-points, bands at 1 k-point): 92 s on 16 vCPUs (AMD EPYC).", "Our DFT code, r²SCAN single point with band energies (32 atoms, 75 k-points, bands at 4 k-points): 11 s on 16 vCPUs (AMD EPYC).", "Our DFT code, r²SCAN DFPT Γ-point phonons, permittivity and Born charges with their ground state (32 atoms, 24 k-points, further k-points of its own for the field's response): 2.1 min on 16 vCPUs (AMD EPYC).", "pydefect, finite-size charge corrections, 13 runs: 2 to 3 s each on 4 vCPUs, summing to 35 s.", "Its runs, timed or not, include those on the perfect crystal, and the semilocal search for the defect's structures."]}}